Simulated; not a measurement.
{"formula": "Y5Ru2O12", "space_group": "C2/m", "property": "infrared spectrum", "method": {"name": "r²SCAN, from the harmonic vibrations at Γ and the Born charges, with those charges from Berry phases, and with the electronic permittivity in HSE06", "program": "dft", "known_error": "In our tests of r²SCAN on 200 measured infrared and Raman lines of 41 crystals, half of the frequencies were within 1.6% and nine in ten within 7%, soft ones worst, but no intensity was compared with a measurement; none of those tests was on a magnet."}, "notes": ["In our tests HSE06's electronic permittivity was 5% below the measured one in MnO, and 7 to 25% below PBEsol+U's in four oxides.", "By symmetry, the optical modes are 15Ag + 12Bg, seen in Raman spectra alone; and 11Au + 16Bu, seen in infrared spectra alone.", "Only a few kinds of bond are examined in naming a mode's motion, so it may also stretch others.", "The magnetic order has less symmetry than the atoms, and the modes are averaged over its domains, so any splitting that it causes is left out.", "The lines are at their harmonic, transverse frequencies. Stability away from Γ wasn't calculated. Intensities are areas, averaged over directions and for a mole of the formula as it's written. A relative one has the largest as 100, and is null where symmetry forbids the line. Brackets give the direction of the field that is absorbed. Only the main shares of the kinetic energy are given.", "The remaining notes are on the crystal's structure and ground state.", "r²SCAN can choose the wrong magnetic order, or give one to a crystal that really has none."], "caution": "Some of these results are doubtful; see the notes after them.", "structure": {"cell": {"a": 12.305, "b": 5.788, "c": 7.322, "beta": 107.5}, "sites": [["Y", "2a", 0, 0, 0], ["Y", "4i", 0.303, 0, 0.1401], ["Y", "4i", 0.3103, 0, 0.6714], ["Ru", "4h", 0, 0.2357, 0.5], ["O", "4i", -0.0001, 0, 0.3069], ["O", "4i", 0.4994, 0, 0.3182], ["O", "8j", 0.1534, 0.2509, 0.0746], ["O", "8j", 0.1637, 0.2581, 0.5825]], "relaxed_in": "r²SCAN", "starting_structure": "a calculated one from the Open Quantum Materials Database"}, "values": {"infrared_active_lines": 27, "strongest_line_cm-1": 322, "its_intensity_km_per_mol": 2177, "total_intensity_km_per_mol": 17694, "highest_polar_longitudinal_frequency_cm-1": 750, "lines": [{"frequency_cm-1": 109, "symmetry": "Au (∥ b)", "relative_intensity": 3, "raman_active": false, "kinetic_energy": "Ru 44%, Y 39%, O 17%"}, {"frequency_cm-1": 120, "symmetry": "Bu (⊥ b)", "relative_intensity": 2, "raman_active": false, "kinetic_energy": "Y 66%, Ru 23%"}, {"frequency_cm-1": 143, "symmetry": "Bg", "relative_intensity": null, "raman_active": true, "kinetic_energy": "Y 79%"}, {"frequency_cm-1": 145, "symmetry": "Ag", "relative_intensity": null, "raman_active": true, "kinetic_energy": "Y 97%"}, {"frequency_cm-1": 153, "symmetry": "Bu (⊥ b)", "relative_intensity": 7, "raman_active": false, "kinetic_energy": "Y 70%, Ru 21%"}, {"frequency_cm-1": 159, "symmetry": "Au (∥ b)", "relative_intensity": 0, "raman_active": false, "kinetic_energy": "Y 96%"}, {"frequency_cm-1": 175, "symmetry": "Ag", "relative_intensity": null, "raman_active": true, "kinetic_energy": "Y 97%"}, {"frequency_cm-1": 182, "symmetry": "Au (∥ b)", "relative_intensity": 0, "raman_active": false, "kinetic_energy": "Y 89%"}, {"frequency_cm-1": 182, "symmetry": "Bu (⊥ b)", "relative_intensity": 3, "raman_active": false, "kinetic_energy": "Y 90%"}, {"frequency_cm-1": 191, "symmetry": "Bg", "relative_intensity": null, "raman_active": true, "kinetic_energy": "Ru 72%, O 20%"}, {"frequency_cm-1": 193, "symmetry": "Ag", "relative_intensity": null, "raman_active": true, "kinetic_energy": "Y 93%"}, {"frequency_cm-1": 203, "symmetry": "Bu (⊥ b)", "relative_intensity": 4, "raman_active": false, "kinetic_energy": "Y 50%, O 46%"}, {"frequency_cm-1": 206, "symmetry": "Bg", "relative_intensity": null, "raman_active": true, "kinetic_energy": "Ru 47%, Y 39%"}, {"frequency_cm-1": 215, "symmetry": "Ag", "relative_intensity": null, "raman_active": true, "kinetic_energy": "O 77%, Y 22%"}, {"frequency_cm-1": 228, "symmetry": "Bu (⊥ b)", "relative_intensity": 19, "raman_active": false, "kinetic_energy": "Y 68%, Ru 17%"}, {"frequency_cm-1": 253, "symmetry": "Bg", "relative_intensity": null, "raman_active": true, "kinetic_energy": "Y 51%, O 34%"}, {"frequency_cm-1": 256, "symmetry": "Bu (⊥ b)", "relative_intensity": 51, "raman_active": false, "kinetic_energy": "Y 77%, O 17%"}, {"frequency_cm-1": 256, "symmetry": "Ag", "relative_intensity": null, "raman_active": true, "kinetic_energy": "Y 70%, O 27%"}, {"frequency_cm-1": 288, "symmetry": "Au (∥ b)", "relative_intensity": 2, "raman_active": false, "kinetic_energy": "O 100%"}, {"frequency_cm-1": 297, "symmetry": "Au (∥ b)", "relative_intensity": 10, "raman_active": false, "kinetic_energy": "O 99%"}, {"frequency_cm-1": 303, "symmetry": "Bg", "relative_intensity": null, "raman_active": true, "kinetic_energy": "O 90%"}, {"frequency_cm-1": 303, "symmetry": "Bu (⊥ b)", "relative_intensity": 0, "raman_active": false, "kinetic_energy": "O 57%, Y 25%, Ru 18%"}, {"frequency_cm-1": 311, "symmetry": "Bg", "relative_intensity": null, "raman_active": true, "kinetic_energy": "O 70%, Ru 19%"}, {"frequency_cm-1": 322, "symmetry": "Au (∥ b)", "relative_intensity": 100, "raman_active": false, "kinetic_energy": "O 85%"}, {"frequency_cm-1": 329, "symmetry": "Au (∥ b)", "relative_intensity": 55, "raman_active": false, "kinetic_energy": "O 89%"}, {"frequency_cm-1": 332, "symmetry": "Bu (⊥ b)", "relative_intensity": 97, "raman_active": false, "kinetic_energy": "O 83%"}, {"frequency_cm-1": 336, "symmetry": "Ag", "relative_intensity": null, "raman_active": true, "kinetic_energy": "Ru 69%, O 25%"}, {"frequency_cm-1": 337, "symmetry": "Bg", "relative_intensity": null, "raman_active": true, "kinetic_energy": "O 86%"}, {"frequency_cm-1": 350, "symmetry": "Bu (⊥ b)", "relative_intensity": 58, "raman_active": false, "kinetic_energy": "O 68%, Y 29%"}, {"frequency_cm-1": 354, "symmetry": "Au (∥ b)", "relative_intensity": 1, "raman_active": false, "kinetic_energy": "O 99%"}, {"frequency_cm-1": 362, "symmetry": "Ag", "relative_intensity": null, "raman_active": true, "kinetic_energy": "O 99%"}, {"frequency_cm-1": 378, "symmetry": "Bg", "relative_intensity": null, "raman_active": true, "kinetic_energy": "O 99%"}, {"frequency_cm-1": 385, "symmetry": "Ag", "relative_intensity": null, "raman_active": true, "kinetic_energy": "O 92%"}, {"frequency_cm-1": 403, "symmetry": "Bg", "relative_intensity": null, "raman_active": true, "kinetic_energy": "O 98%"}, {"frequency_cm-1": 407, "symmetry": "Bu (⊥ b)", "relative_intensity": 62, "raman_active": false, "kinetic_energy": "O 92%"}, {"frequency_cm-1": 421, "symmetry": "Bu (⊥ b)", "relative_intensity": 51, "raman_active": false, "kinetic_energy": "O 97%"}, {"frequency_cm-1": 449, "symmetry": "Ag", "relative_intensity": null, "raman_active": true, "kinetic_energy": "O 86%"}, {"frequency_cm-1": 453, "symmetry": "Au (∥ b)", "relative_intensity": 6, "raman_active": false, "kinetic_energy": "O 90%", "motion": "stretches Ru–O"}, {"frequency_cm-1": 459, "symmetry": "Ag", "relative_intensity": null, "raman_active": true, "kinetic_energy": "O 97%"}, {"frequency_cm-1": 465, "symmetry": "Bg", "relative_intensity": null, "raman_active": true, "kinetic_energy": "O 98%", "motion": "stretches Ru–O"}, {"frequency_cm-1": 483, "symmetry": "Bu (⊥ b)", "relative_intensity": 0, "raman_active": false, "kinetic_energy": "O 94%"}, {"frequency_cm-1": 487, "symmetry": "Au (∥ b)", "relative_intensity": 99, "raman_active": false, "kinetic_energy": "O 93%", "motion": "stretches Ru–O"}, {"frequency_cm-1": 490, "symmetry": "Bu (⊥ b)", "relative_intensity": 32, "raman_active": false, "kinetic_energy": "O 89%"}, {"frequency_cm-1": 503, "symmetry": "Ag", "relative_intensity": null, "raman_active": true, "kinetic_energy": "O 95%", "motion": "stretches Ru–O"}, {"frequency_cm-1": 507, "symmetry": "Bg", "relative_intensity": null, "raman_active": true, "kinetic_energy": "O 99%", "motion": "stretches Ru–O"}, {"frequency_cm-1": 512, "symmetry": "Ag", "relative_intensity": null, "raman_active": true, "kinetic_energy": "O 97%"}, {"frequency_cm-1": 529, "symmetry": "Ag", "relative_intensity": null, "raman_active": true, "kinetic_energy": "O 99%"}, {"frequency_cm-1": 560, "symmetry": "Bu (⊥ b)", "relative_intensity": 17, "raman_active": false, "kinetic_energy": "O 95%"}, {"frequency_cm-1": 609, "symmetry": "Bg", "relative_intensity": null, "raman_active": true, "kinetic_energy": "O 86%", "motion": "stretches Ru–O"}, {"frequency_cm-1": 611, "symmetry": "Bu (⊥ b)", "relative_intensity": 84, "raman_active": false, "kinetic_energy": "O 90%", "motion": "stretches Ru–O"}, {"frequency_cm-1": 636, "symmetry": "Au (∥ b)", "relative_intensity": 3, "raman_active": false, "kinetic_energy": "O 100%", "motion": "stretches Ru–O"}, {"frequency_cm-1": 666, "symmetry": "Bu (⊥ b)", "relative_intensity": 46, "raman_active": false, "kinetic_energy": "O 85%", "motion": "stretches Ru–O"}, {"frequency_cm-1": 684, "symmetry": "Ag", "relative_intensity": null, "raman_active": true, "kinetic_energy": "O 97%", "motion": "stretches Ru–O"}, {"frequency_cm-1": 733, "symmetry": "Ag", "relative_intensity": null, "raman_active": true, "kinetic_energy": "O 99%", "motion": "stretches Ru–O"}]}, "ground_state": {"method": "r²SCAN", "program": "dft", "energy_above_hull_meV_per_atom": 0, "magnetic_order": "antiferromagnetic"}, "notes_on_the_results": {"notes": ["The second strongest line, at 487 cm⁻¹, is 99% as strong as the strongest, so a small error could make them change places.", "The Born charges, as means over directions and each element's atoms, are 3.95 for Y, 4.23 for Ru and −2.35 for O. A line's dipole needn't follow from the mean Born charges, since their principal values run from 2.89 to 5.02 for Y, from 2.39 to 5.27 for Ru and from −4.12 to −0.87 for O.", "The remaining notes are on the crystal's structure and ground state.", "Without a U, the gap in r²SCAN of a compound with moments on an open d shell can be several times too narrow.", "The ground state leaves out spin–orbit coupling, which is strong on Ru, and can change or remove the moments, and with them the order and any gap."]}, "run_times": {"this_property": ["r²SCAN finite-difference Γ-point phonons with their ground state (38 atoms, 60 k-points, spin-polarised): 2.4 h on 16 vCPUs (AMD EPYC).", "r²SCAN single point with Berry-phase polarisation, 58 runs (38 atoms, 120 k-points, spin-polarised): 6.4 to 11 min each on 16 vCPUs (AMD EPYC), summing to 8.1 h.", "HSE06 single point (38 atoms, 18 k-points, spin-polarised): 95 s on 16 vCPUs (AMD EPYC).", "HSE06 DFPT permittivity and Born charges with their ground state (38 atoms, 18 k-points, spin-polarised): 93 min on 32 vCPUs (AMD EPYC).", "Together these used 218 vCPU-hours."]}}